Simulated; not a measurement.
{"formula": "Bi6CoO8(SO4)2", "space_group": "C2", "property": "electronic permittivity and Born charges", "method": {"name": "HSE06 perturbation theory, with the ions held, on the structure from r²SCAN+U (U = 2.3 eV on Co), in its magnetic order", "program": "dft", "known_error": "In our tests of HSE06 on 15 magnetic insulators, beside four in which it gave no value or didn't finish, the electronic permittivity was typically 6% from the measured one, and no crystal's mean error was much over 10%, except in two compounds of Eu, whose values were 20 and 51% too high."}, "notes": ["The indices and the reflectance, at normal incidence, hold well below the gap and above the vibrations, and the polarisability is by Clausius and Mossotti's relation. A single permittivity is a mean over directions, and the single index and the reflectance follow from the mean electronic permittivity. The principal indices are listed lowest first, and the birefringence is their spread.", "Tensors have x along a and y in the plane of a and b, and a Born tensor is that of the atom at its site's listed position, with a row for each direction of the field. An element's sites are numbered in the structure's order.", "The structure's stability wasn't tested in HSE06.", "The values leave out spin–orbit coupling.", "The remaining notes are on the crystal's structure and ground state.", "In our tests on oxides, the gap in r²SCAN with a U missed measured ones by 0.5 eV on average, and was about as often too wide as too narrow.", "With spin–orbit coupling a gap in r²SCAN+U is usually too narrow, so it needn't be nearer the real one than the gap without.", "r²SCAN+U can choose the wrong magnetic order, or give one to a crystal that really has none."], "caution": "The crystal's structure or ground state is in some doubt; see the notes after the results.", "structure": {"cell": {"a": 15.321, "b": 5.597, "c": 11.209, "beta": 131.02}, "sites": [["Bi", "4c", 0.0212, -0.005, 0.6934], ["Bi", "4c", 0.1541, 0.5, 0.6459], ["Bi", "4c", 0.1601, 0.5781, 0.994], ["Co", "2a", 0, 0.0243, 0], ["S", "4c", 0.1496, 0.4605, 0.2886], ["O", "2b", 0, 0.2697, 0.5], ["O", "2b", 0, 0.7502, 0.5], ["O", "4c", 0.0695, 0.4873, 0.3197], ["O", "4c", 0.0911, 0.9277, 0.9465], ["O", "4c", 0.1187, 0.237, 0.1945], ["O", "4c", 0.1325, 0.6675, 0.1912], ["O", "4c", 0.163, 0.7271, 0.813], ["O", "4c", 0.1727, 0.2308, 0.8156], ["O", "4c", 0.2294, 0.9442, 0.5659]], "relaxed_in": "r²SCAN+U (U = 2.3 eV on Co)", "starting_structure": "a calculated one from the Materials Project"}, "values": {"electronic_permittivity": 4.15, "refractive_index": 2.04, "principal_refractive_indices": [1.954, 2.046, 2.11], "birefringence": 0.157, "reflectance_below_the_gap": 0.117, "electronic_polarisability_Å3_per_formula_unit": 44.3, "electronic_permittivity_tensor": [[3.82, 0, -0.06], [0, 4.19, 0], [-0.06, 0, 4.45]], "born_charges_e": [{"site": "Bi1", "mean": 4.24, "tensor": [[3.11, 0.23, -0.27], [0.28, 4.38, -0.34], [-0.37, -0.07, 5.22]]}, {"site": "Bi2", "mean": 4.04, "tensor": [[3.11, -0.03, -0.07], [0.06, 4.34, 0.02], [0.31, -0.01, 4.66]]}, {"site": "Bi3", "mean": 3.95, "tensor": [[3.46, -0.21, 0.07], [-0.15, 3.76, -0.28], [-0.14, -0.44, 4.62]]}, {"site": "Co", "mean": 2.56, "tensor": [[3.25, 0, -0.2], [0, 2.29, 0], [-0.29, 0, 2.14]]}, {"site": "S", "mean": 4.15, "tensor": [[4.89, 0.35, -0.25], [-0.14, 3.91, -0.19], [-0.16, -0.3, 3.66]]}, {"site": "O1", "mean": -2.69, "tensor": [[-1.69, 0, -0.28], [0, -3.02, 0], [-0.5, 0, -3.35]]}, {"site": "O2", "mean": -2.62, "tensor": [[-1.61, 0, 0.18], [0, -2.8, 0], [-0.14, 0, -3.44]]}, {"site": "O3", "mean": -2.07, "tensor": [[-3.12, 0.1, 0.32], [0.21, -1.44, 0.08], [0.3, 0.09, -1.65]]}, {"site": "O4", "mean": -2.38, "tensor": [[-2.22, 0.65, 0.59], [0.5, -2.41, 0.54], [0.49, 0.71, -2.51]]}, {"site": "O5", "mean": -1.9, "tensor": [[-1.62, 0.14, -0.02], [0.16, -2.35, -0.8], [0, -0.7, -1.73]]}, {"site": "O6", "mean": -1.95, "tensor": [[-1.99, -0.55, 0.7], [-0.5, -1.95, 0.7], [0.65, 0.56, -1.91]]}, {"site": "O7", "mean": -2.48, "tensor": [[-1.89, 0.2, 0.54], [0.68, -2.61, -0.18], [0.81, 0.09, -2.93]]}, {"site": "O8", "mean": -2.5, "tensor": [[-1.87, -0.09, -0.72], [-0.75, -2.64, 0.17], [-0.66, 0.65, -2.99]]}, {"site": "O9", "mean": -1.72, "tensor": [[-1.85, -0.11, -0.75], [-0.2, -1.22, -0.07], [-0.77, -0.06, -2.11]]}]}, "ground_state": {"method": "r²SCAN+U", "program": "dft", "energy_above_hull_meV_per_atom": 0, "magnetic_order": "ferromagnetic", "kind_of_order_is_decided_in_this_method": false}, "notes_on_the_results": {"notes": ["The remaining notes are on the crystal's structure and ground state.", "The magnetic order is undecided, since the lowest states are too close to rank with confidence."]}, "run_times": {"this_property": ["HSE06 single point (25 atoms, 24 k-points, spin-polarised): 13 min on 16 vCPUs (AMD EPYC).", "HSE06 DFPT permittivity and Born charges with their ground state (25 atoms, 24 k-points, spin-polarised): 49 min on 32 vCPUs (AMD EPYC).", "Together these used 30 vCPU-hours."]}}